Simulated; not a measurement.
{"formula": "Ba2AgZn", "space_group": "Amm2", "property": "electric field gradients and quadrupole couplings", "method": {"name": "r²SCAN", "program": "dft", "known_error": "In our tests on 74 crystals, 83 quadrupole couplings of various elements lay typically 10% from the measured ones, and within 25% four times in five, though small ones can be far off."}, "notes": ["The gradients are for atoms at rest. Vzz is the tensor's principal value of largest size. A coupling is the size of eQVzz/h, for the isotope's tabulated quadrupole moment Q (Stone, IAEA, INDC(NDS)-0833, 2021). A site's number counts its element's sites in the structure's order."], "caution": "Some of these results are doubtful; see the notes after them.", "structure": {"cell": {"a": 4.938, "b": 4.764, "c": 12.247}, "sites": [["Ba", "2a", 0, 0, 0], ["Ba", "2b", 0.5, 0, 0.2812], ["Ag", "2a", 0, 0, 0.6954], ["Zn", "2b", 0.5, 0, 0.5828]], "relaxed_in": "r²SCAN", "starting_structure": "a calculated one from the Open Quantum Materials Database"}, "values": {"sites": {"Ba1": {"Vzz_1e21_V_per_m2": 3.55, "asymmetry": 0.3, "isotope": "137Ba", "quadrupole_coupling_size_MHz": 20.3, "highest_NQR_line_MHz": 10.3}, "Ba2": {"Vzz_1e21_V_per_m2": 3.15, "asymmetry": 0.81, "isotope": "137Ba", "quadrupole_coupling_size_MHz": 18.0, "highest_NQR_line_MHz": 9.91}, "Ag": {"Vzz_1e21_V_per_m2": -8.56, "asymmetry": 0.62}, "Zn": {"Vzz_1e21_V_per_m2": -3.49, "asymmetry": 0.7, "Vzz_axis": "along a", "isotope": "67Zn", "quadrupole_coupling_size_MHz": 10.3, "highest_NQR_line_MHz": 2.86}}}, "ground_state": {"method": "r²SCAN", "program": "dft", "energy_above_hull_meV_per_atom": 20, "magnetic_order": "none"}, "notes_on_the_results": {"notes": ["At Ba1, Ba2 and Ag, a coarser mesh of k-points may change the gradient by up to a quarter, or by 0.04 × 10²¹ V/m² where it is small.", "Where the asymmetry is near 1, Vzz's sign and axis say little."]}, "run_times": {"this_property": ["r²SCAN single point with electric field gradients, 2 runs (4 atoms): 23 s (3,024 k-points) and 56 s (7,344 k-points) on 16 vCPUs (AMD EPYC)."]}}